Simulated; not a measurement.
{"material": "ZrO2, as a (101) film at 0% biaxial strain", "series": ["ZrO2, in a cell of 32 formula units, as a film at 0% strain: the film's plane changes", "Fluorite oxides, in a cell of 32 formula units, as a (101) film at 0% strain: the host changes", "ZrO2, in a cell of 32 formula units, as a (101) film: the strain changes"], "method": "Plane-wave PAW DFT in our DFT code, with static nuclei, in a neutral periodic cell of 32 formula units, Zr32O64. Structures were searched with the learned potential PET-MAD, which also proposed the steps, and relaxed on r²SCAN+rVV10's forces at the k-point (¼, ¼, ¼). Values in r²SCAN, PBEsol and LDA are each relaxed again in that functional, on its own lattice, and HSE06's are single points on the r²SCAN+rVV10 structures. Energies, gaps and charges are taken on four k-points that include Γ, after a search for lower electronic states, which also tries spin in the main method, and in the others if the gap is narrow. A gap is between the last filled and the first empty level there, a defect's included. The smooth cutoff is centred at 570 eV, or 510 eV in HSE06. The film is a bulk cell with no surfaces, whose plane is held at this strain from the same composition's stress-free polar phase (positive is tensile). It can stretch and shear out of that plane. The polar phase's long axis is a, its polar and spacer layers alternate along b, and its polar axis is c. Space groups are those of the pure oxides. Each phase was tested for a plateau by relaxing its atoms further, towards 0.001 eV/Å, and then its cell if they moved, and any fall of over 0.5 meV per formula unit was kept. Coordinations are Hoppe's effective ones, with their weighted bond lengths. Each rival phase is clamped to the same plane, in the lowest of the orientations that fit it best. The polar phase has the film's named orientation, and is listed again in its own lowest one, which is the fair match for its rivals. Lattices are in the first one's axes. Only a second search, over more orientations, found the monoclinic phase. The first search's cell relaxed to a structure nearer to the Pbcn phase, and ended 8.8 meV per formula unit lower in r²SCAN+rVV10. The other methods keep the main one's orientations, which needn't be their lowest, as the functionals differ in how far they favour a denser one. A phase that wasn't found may last in an orientation that fits less well. Two cells' levels are lined up by the mean electrostatic potential at their O atoms. There is no vibrational, surface or interface energy.", "known_errors": ["The checks against measurements give mean differences, for r²SCAN+rVV10 unless another method is named. Our marks were set beforehand. A value's is in brackets, and changes between compositions or stresses have to be within 50% of their size, with 80% going the right way.", "The polar phase's lattice constants, against measured ones of HfO2 with Ce, Y or Zr and of ZrO2: 0.6% off on 16 values (mark 1%). This met our marks.", "The HSE06 gap, against a film of Hf0.5Zr0.5O2: 6% too high on 1 value (mark 10%). This met our marks.", "The tetragonal phase's energy over the monoclinic's at 0 K, against the heats of that change in hot HfO2 and ZrO2: 28% too high on 2 values (mark 30%); the change is 98% off. This missed our marks.", "Whether the dopants with which one lab found a high remanent polarisation (Y, La, Sr, Ba, Nd, Sm and Er) favour polar over monoclinic HfO2, at 6.25%, more than those with a low one (Al, Ga, In, Mg, Co and Ni): 42 of 42 pairs go the right way. This met our marks. The order within either group wasn't tested.", "Which way HfO2's phases move with more Y, Sr, Ba, Mg or Ce, against experiment: 5 of 6 go the right way. This met our marks. The wrong one is Mg's.", "Other dopants weren't checked, nor the effects of vacancies or strain.", "VASP's r²SCAN+rVV10 differs by 6% on 23 energies (of 36 meV per formula unit on average).", "In undoped crystals, on 33 energies (of 47 meV per formula unit on average), the differences from the RPA are 6% for r²SCAN+rVV10, 33% for r²SCAN, 13% for PBEsol, 35% for LDA and 50% for HSE06.", "A doped cell's stress-free phases are searched twice, the second time harder. So a lower form may remain.", "Another quasi-random arrangement of the dopants changed 84 energies between phases by 24% on average, and 28 meV per formula unit at most."], "energy_over_the_polar_phase_meV_per_formula_unit": {"monoclinic (P2₁/c)": {"r²SCAN+rVV10": 85.2, "r²SCAN": 86.3, "PBEsol": 77.7, "LDA": 83.1, "HSE06": 92.5, "methods_agree_on_the_sign": "yes"}, "antipolar orthorhombic (Pbca)": {"r²SCAN+rVV10": -12.7, "r²SCAN": -8.9, "PBEsol": -10.1, "LDA": -12.1, "HSE06": -6.2, "methods_agree_on_the_sign": "yes"}, "tetragonal (P4₂/nmc)": {"r²SCAN+rVV10": 28.1, "r²SCAN": 31.5, "PBEsol": 27.2, "LDA": 11.9, "HSE06": 32.4, "methods_agree_on_the_sign": "yes"}, "best-oriented polar": {"r²SCAN+rVV10": 0.0, "r²SCAN": 0.0, "PBEsol": 0.0, "LDA": 0.0, "HSE06": 0.0, "methods_agree_on_the_sign": "too close to tell"}}, "lowest_of_these": {"r²SCAN+rVV10": "antipolar", "r²SCAN": "antipolar", "PBEsol": "antipolar", "LDA": "antipolar", "HSE06": "antipolar"}, "changes": {"from": "ZrO2, stress-free", "the monoclinic (P2₁/c) phase's energy over that of the polar phase in the film's named orientation, in meV per formula unit": {"r²SCAN+rVV10": 119.4, "r²SCAN": 136.7, "PBEsol": 130.4, "LDA": 122.6, "HSE06": 155.2, "methods_agree_on_the_sign": "yes"}, "the antipolar orthorhombic (Pbca) phase's energy over that of the polar phase in the film's named orientation, in meV per formula unit": {"r²SCAN+rVV10": 1.1, "r²SCAN": 1.1, "PBEsol": 1.1, "LDA": 1.1, "HSE06": 1.2, "methods_agree_on_the_sign": "too close to tell"}, "the tetragonal (P4₂/nmc) phase's energy over that of the polar phase in the film's named orientation, in meV per formula unit": {"r²SCAN+rVV10": 1.3, "r²SCAN": 1.1, "PBEsol": 1.2, "LDA": 1.8, "HSE06": 0.7, "methods_agree_on_the_sign": "too close to tell"}, "the polar phase's gap, in eV": {"r²SCAN+rVV10": 0.0, "r²SCAN": 0.0, "PBEsol": 0.0, "LDA": 0.0, "HSE06": 0.0, "methods_agree_on_the_sign": "too close to tell"}, "the polar phase's last filled and first empty levels, in eV": {"HSE06": [0.0, 0.0]}}, "phases": {"polar orthorhombic (Pca2₁)": {"search": "PET-MAD relaxed 1 start, of which 1 kept this phase, and r²SCAN+rVV10 refined 1.", "r²SCAN+rVV10": {"a_b_c_A": [5.271, 5.061, 5.083], "volume_per_cation_site_A3": 33.89, "by_element": {"Zr": {"coordination": 6.8, "bond_A": 2.147, "bader_charge_e": 2.69}, "O": {"coordination": 3.4, "bond_A": 2.145, "bader_charge_e": -1.35}}, "mean_anion_shifts_from_fluorite_A": {"tetragonal_along_a": 0.358, "polar_along_c": 0.289, "antipolar_along_c": 0.282}, "mean_stress_in_the_plane_GPa": -0.1}, "r²SCAN": {"a_b_c_A": [5.286, 5.072, 5.097]}, "PBEsol": {"a_b_c_A": [5.256, 5.051, 5.07]}, "LDA": {"a_b_c_A": [5.213, 5.016, 5.031]}, "gap_eV": {"r²SCAN+rVV10": 4.4, "r²SCAN": 4.4, "PBEsol": 3.87, "LDA": 3.9, "HSE06": 5.52}}, "monoclinic (P2₁/c)": {"search": "PET-MAD relaxed 14 starts, of which 14 kept this phase, and r²SCAN+rVV10 refined 12.", "r²SCAN+rVV10": {"a_b_c_A": [5.314, 5.061, 5.029], "angles_deg": [93.3, 90.1, 93.2], "volume_per_cation_site_A3": 33.71, "by_element": {"Zr": {"coordination": 6.6, "bond_A": 2.139, "bader_charge_e": 2.68}, "O": {"coordination": 3.3, "bond_A": 2.134, "bader_charge_e": -1.34}}, "mean_stress_in_the_plane_GPa": -1.4}, "r²SCAN": {"a_b_c_A": [5.326, 5.072, 5.05], "angles_deg": [93.6, 90.1, 93.4]}, "PBEsol": {"a_b_c_A": [5.305, 5.051, 5.021], "angles_deg": [93.6, 90.0, 93.4]}, "LDA": {"a_b_c_A": [5.267, 5.016, 4.977], "angles_deg": [93.4, 90.0, 93.2]}, "gap_eV": {"r²SCAN+rVV10": 4.48, "r²SCAN": 4.48, "PBEsol": 3.92, "LDA": 3.94, "HSE06": 5.58}, "last_filled_and_first_empty_levels'_shifts_from_the_polar_phase_eV": {"HSE06": [-0.23, -0.17]}}, "antipolar orthorhombic (Pbca)": {"search": "PET-MAD relaxed 4 starts, of which 4 kept this phase, and r²SCAN+rVV10 refined 4.", "r²SCAN+rVV10": {"a_b_c_A": [5.254, 5.061, 5.08], "angles_deg": [90.0, 90.2, 90.0], "volume_per_cation_site_A3": 33.77, "by_element": {"Zr": {"coordination": 6.9, "bond_A": 2.152, "bader_charge_e": 2.69}, "O": {"coordination": 3.5, "bond_A": 2.15, "bader_charge_e": -1.35}}, "mean_stress_in_the_plane_GPa": 1.2}, "r²SCAN": {"a_b_c_A": [5.265, 5.072, 5.096], "angles_deg": [90.0, 90.3, 90.0]}, "PBEsol": {"a_b_c_A": [5.242, 5.051, 5.068], "angles_deg": [90.0, 90.2, 90.0]}, "LDA": {"a_b_c_A": [5.203, 5.016, 5.026], "angles_deg": [90.0, 90.2, 90.0]}, "gap_eV": {"r²SCAN+rVV10": 4.33, "r²SCAN": 4.31, "PBEsol": 3.78, "LDA": 3.82, "HSE06": 5.45}, "last_filled_and_first_empty_levels'_shifts_from_the_polar_phase_eV": {"HSE06": [-0.11, -0.18]}}, "tetragonal (P4₂/nmc)": {"search": "PET-MAD relaxed 2 starts, of which 2 kept this phase, and r²SCAN+rVV10 refined 2.", "r²SCAN+rVV10": {"a_b_c_A": [5.09, 5.061, 5.212], "angles_deg": [90.0, 90.6, 90.0], "volume_per_cation_site_A3": 33.56, "by_element": {"Zr": {"coordination": 6.6, "bond_A": 2.153, "bader_charge_e": 2.7}, "O": {"coordination": 3.3, "bond_A": 2.153, "bader_charge_e": -1.35}}, "mean_stress_in_the_plane_GPa": -0.5}, "r²SCAN": {"a_b_c_A": [5.1, 5.072, 5.235], "angles_deg": [90.0, 90.5, 90.0]}, "PBEsol": {"a_b_c_A": [5.077, 5.051, 5.189], "angles_deg": [90.0, 90.7, 90.0]}, "LDA": {"a_b_c_A": [5.041, 5.016, 5.125], "angles_deg": [90.0, 90.9, 90.0]}, "gap_eV": {"r²SCAN+rVV10": 4.63, "r²SCAN": 4.63, "PBEsol": 4.04, "LDA": 3.99, "HSE06": 5.72}, "last_filled_and_first_empty_levels'_shifts_from_the_polar_phase_eV": {"HSE06": [-0.21, 0.0]}}, "best-oriented polar": {"search": "PET-MAD relaxed 4 starts, of which 4 kept this phase, and r²SCAN+rVV10 refined 4.", "r²SCAN+rVV10": {"a_b_c_A": [5.271, 5.061, 5.083], "volume_per_cation_site_A3": 33.89, "by_element": {"Zr": {"coordination": 6.8, "bond_A": 2.147, "bader_charge_e": 2.69}, "O": {"coordination": 3.4, "bond_A": 2.145, "bader_charge_e": -1.35}}, "mean_stress_in_the_plane_GPa": 0.0}, "r²SCAN": {"a_b_c_A": [5.286, 5.072, 5.097]}, "PBEsol": {"a_b_c_A": [5.256, 5.051, 5.07]}, "LDA": {"a_b_c_A": [5.213, 5.016, 5.031]}, "gap_eV": {"r²SCAN+rVV10": 4.4, "r²SCAN": 4.4, "PBEsol": 3.87, "LDA": 3.9, "HSE06": 5.52}, "last_filled_and_first_empty_levels'_shifts_from_the_polar_phase_eV": {"HSE06": [0.0, 0.0]}}, "non-polar orthorhombic (Pbcn)": {"not_found": "It wasn't found without stress, so it wasn't tried as a film."}}, "r²SCAN+rVV10_structure_of_the_polar_phase": {"cell_A": [[10.541, 0.0, 0.0], [0.0, 10.122, 0.0], [0.0, 0.0, 10.165]], "fractional_positions": {"Zr": "0.0154 0.0085 0.0000; 0.0154 0.0085 0.5000; 0.9846 0.2415 0.2500; 0.9846 0.2415 0.7500; 0.0154 0.5085 0.0000; 0.0154 0.5085 0.5000; 0.9846 0.7414 0.2500; 0.9846 0.7415 0.7500; 0.2346 0.0085 0.2500; 0.2346 0.0085 0.7500; 0.2654 0.2415 0.0000; 0.2654 0.2415 0.5000; 0.2346 0.5085 0.2500; 0.2346 0.5085 0.7500; 0.2654 0.7415 0.0000; 0.2654 0.7415 0.5000; 0.5154 0.0085 0.0000; 0.5154 0.0085 0.5000; 0.4846 0.2414 0.2500; 0.4846 0.2415 0.7500; 0.5154 0.5085 0.0000; 0.5154 0.5085 0.5000; 0.4846 0.7415 0.2500; 0.4846 0.7415 0.7500; 0.7346 0.0085 0.2500; 0.7346 0.0085 0.7500; 0.7654 0.2415 0.0000; 0.7654 0.2415 0.5000; 0.7346 0.5085 0.2500; 0.7346 0.5085 0.7500; 0.7654 0.7415 0.0000; 0.7654 0.7415 0.5000", "O": "0.1340 0.1440 0.1257; 0.1160 0.1441 0.3757; 0.1340 0.1440 0.6257; 0.1160 0.1441 0.8757; 0.0661 0.4101 0.1811; 0.1838 0.4101 0.4311; 0.0661 0.4101 0.6811; 0.1838 0.4101 0.9311; 0.1340 0.6440 0.1257; 0.1160 0.6441 0.3757; 0.1340 0.6440 0.6257; 0.1160 0.6441 0.8757; 0.0661 0.9101 0.1811; 0.1838 0.9101 0.4311; 0.0661 0.9102 0.6811; 0.1838 0.9101 0.9311; 0.3840 0.1060 0.1257; 0.3660 0.1059 0.3757; 0.3840 0.1060 0.6256; 0.3660 0.1059 0.8757; 0.3162 0.3399 0.1812; 0.4338 0.3398 0.4311; 0.3162 0.3399 0.6812; 0.4338 0.3398 0.9311; 0.3840 0.6060 0.1257; 0.3660 0.6059 0.3757; 0.3840 0.6060 0.6257; 0.3659 0.6059 0.8757; 0.3162 0.8399 0.1812; 0.4338 0.8398 0.4311; 0.3162 0.8399 0.6812; 0.4338 0.8398 0.9311; 0.6340 0.1440 0.1257; 0.6160 0.1441 0.3757; 0.6340 0.1440 0.6257; 0.6160 0.1441 0.8757; 0.5661 0.4101 0.1811; 0.6838 0.4101 0.4311; 0.5661 0.4101 0.6811; 0.6838 0.4101 0.9311; 0.6340 0.6440 0.1257; 0.6159 0.6441 0.3757; 0.6340 0.6440 0.6257; 0.6160 0.6441 0.8757; 0.5661 0.9101 0.1811; 0.6838 0.9101 0.4311; 0.5661 0.9101 0.6811; 0.6838 0.9101 0.9311; 0.8840 0.1060 0.1257; 0.8659 0.1059 0.3757; 0.8840 0.1060 0.6257; 0.8660 0.1059 0.8757; 0.8162 0.3399 0.1812; 0.9338 0.3398 0.4311; 0.8162 0.3399 0.6812; 0.9338 0.3398 0.9311; 0.8840 0.6060 0.1256; 0.8660 0.6059 0.3757; 0.8840 0.6060 0.6257; 0.8660 0.6059 0.8757; 0.8162 0.8399 0.1812; 0.9338 0.8398 0.4311; 0.8162 0.8399 0.6812; 0.9338 0.8398 0.9311"}}, "run_times": ["one phase's search with PET-MAD, and its r²SCAN+rVV10 relaxations in our DFT code, 5 runs (96 atoms): 53 to 155 s each on 4 vCPUs (AMD EPYC).", "tighter r²SCAN+rVV10 relaxations of the phases in our DFT code, 6 runs (96 atoms): 41 to 58 s each on 8 vCPUs (AMD EPYC, AMD EPYC 9755).", "one phase's r²SCAN+rVV10 relaxations in our DFT code as a clamped film, with starts and steps from PET-MAD, 6 runs (96 atoms): 104 to 413 s each on 8 vCPUs (AMD EPYC, AMD EPYC 9755, Intel Xeon).", "r²SCAN+rVV10 single points in our DFT code, with a search for lower electronic states and Bader charges (96 atoms): 1,097 s on 8 vCPUs (AMD EPYC).", "the phases, bands and saddle relaxed again in r²SCAN, in our DFT code, with steps from PET-MAD, 2 runs (96 atoms): 164 to 1,327 s each on 8 vCPUs (AMD EPYC 9755, Intel Xeon).", "tighter r²SCAN relaxations of the phases in our DFT code, 2 runs (96 atoms): 43 to 148 s each on 8 vCPUs (AMD EPYC, AMD EPYC 9755).", "r²SCAN single points in our DFT code, with a search for lower electronic states (96 atoms): 465 s on 8 vCPUs (AMD EPYC).", "the phases, bands and saddle relaxed again in PBEsol, in our DFT code, with steps from PET-MAD, 2 runs (96 atoms): 111 to 831 s each on 8 vCPUs (AMD EPYC 9755, Intel Xeon).", "tighter PBEsol relaxations of the phases in our DFT code, 2 runs (96 atoms): 31 to 110 s each on 8 vCPUs (AMD EPYC, AMD EPYC 9755).", "PBEsol single points in our DFT code, with a search for lower electronic states (96 atoms): 120 s on 8 vCPUs (AMD EPYC).", "the phases, bands and saddle relaxed again in LDA, in our DFT code, with steps from PET-MAD, 2 runs (96 atoms): 53 to 1,487 s each on 8 vCPUs (AMD EPYC, AMD EPYC 9755).", "tighter LDA relaxations of the phases in our DFT code, 2 runs (96 atoms): 24 to 118 s each on 8 vCPUs (AMD EPYC, AMD EPYC 9755).", "LDA single points in our DFT code, with a search for lower electronic states (96 atoms): 292 s on 8 vCPUs (Intel Xeon).", "HSE06 single points in our DFT code, with a search for lower electronic states, 3 runs (96 atoms): 49 to 57 s each on one H100.", "r²SCAN+rVV10 single points in our DFT code, with a search for lower electronic states (96 atoms): 142 s on 8 vCPUs (AMD EPYC 9755)."]}